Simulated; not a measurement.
{"formula": "Co3O4", "space_group": "Fd-3m", "property": "a calculation that gave no result", "of": {"calculation": "a slab", "settings": {"faces": 3, "most_electrons": 3000, "hybrid_electrons": 1650, "states": true, "thickness": 12, "hybrid": true}, "face": "(3 1 1)", "cut": "2 of 2"}, "method": {"name": "a slab, for the crystal as relaxed in r²SCAN+U (U = 2.3 eV on Co)", "program": "dft"}, "notes": ["The remaining notes are on the crystal's structure and ground state.", "In our tests on oxides, the gap in r²SCAN with a U missed measured ones by 0.5 eV on average, and was about as often too wide as too narrow.", "r²SCAN+U can choose the wrong magnetic order, or give one to a crystal that really has none."], "structure": {"origin_choice": 2, "cell": {"a": 8.085}, "sites": [["Co", "8a", 0.125, 0.125, 0.125], ["Co", "16d", 0.5, 0.5, 0.5], ["O", "32e", 0.2639, 0.2639, 0.2639]], "relaxed_in": "r²SCAN+U (U = 2.3 eV on Co)", "starting_structure": "a measured one from the Crystallography Open Database"}, "ground_state": {"method": "r²SCAN+U", "program": "dft", "energy_above_hull_meV_per_atom": 0, "magnetic_order": "antiferromagnetic"}, "notes_on_the_results": {"notes": ["The slab of (3 1 1) gave no values. A run needed more time or memory than it was given."]}, "run_times": {"this_calculation": ["The learned potential PET-OMat, first guess at the structure, which DFT may not use (28 atoms): 16 s on 4 vCPUs (Intel Xeon).", "The learned potential PET-OMat, screening and relaxations of candidate slabs, 4 runs: from 90 s (at most 96 atoms, 1 face) to 5.6 min (at most 186 atoms, 2 faces) on 16 vCPUs (AMD EPYC), summing to 13 min.", "r²SCAN+U single point, 3 runs (spin-polarised): from 24 s (28 atoms, 80 k-points) to 15 min (140 atoms, 8 k-points, cell with vacuum) on 16 vCPUs (AMD EPYC), summing to 20 min.", "r²SCAN+U single point (28 atoms, 48 k-points, spin-polarised): 53 s on 4 vCPUs (AMD EPYC).", "r²SCAN+U single point (140 atoms, 50 k-points, spin-polarised, cell with vacuum): 64 min on 32 vCPUs (Intel Xeon).", "r²SCAN+U single point, with its SCF unconverged, 2 runs (84 atoms, 16 k-points, spin-polarised, cell with vacuum): 96 min to 2.4 h each on 16 vCPUs (AMD EPYC).", "r²SCAN+U single point, with its SCF unconverged, 2 runs (140 atoms, 12 k-points, spin-polarised, cell with vacuum): 1.7 to 3.5 h each on 32 vCPUs (AMD EPYC).", "r²SCAN+U single point, out of memory (84 atoms, 16 k-points, spin-polarised, cell with vacuum): 10 s on 16 vCPUs (AMD EPYC).", "r²SCAN+U single point, out of memory, 2 runs (140 atoms, spin-polarised, cell with vacuum): 14 s (12 k-points) and 2.0 min (60 k-points) on 32 vCPUs.", "r²SCAN+U single point, 3 runs (spin-polarised): from 35 s (28 atoms, 135 k-points) to 52 min (140 atoms, 16 k-points, cell with vacuum) on 16 vCPUs (AMD EPYC), summing to 61 min.", "r²SCAN+U relaxation in a fixed cell, 2 runs (spin-polarised): 67 s (28 atoms, 48 k-points, 5 steps) and 27 min (84 atoms, 6 k-points, cell with vacuum, 28 steps) on 16 vCPUs (AMD EPYC).", "r²SCAN+U single point with band energies (28 atoms, 32 k-points, bands at 1 k-point, spin-polarised): 22 s on 4 vCPUs (AMD EPYC).", "HSE06 single point with band energies (28 atoms, 32 k-points, bands at 1 k-point, spin-polarised): 76 s on 16 vCPUs (AMD EPYC).", "Together these used 296 vCPU-hours."]}}